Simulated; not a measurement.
{"film": "amorphous In–Zn oxide (In:Zn = 1:1)", "defect": "one added Cl", "series": "Added Cl atoms in amorphous In–Zn oxide (In:Zn = 1:1), from site to site", "method": "Plane-wave PAW DFT in our DFT code, at the one k-point (¼, ¼, ¼) and at the film's own fixed lattice. r²SCAN found the structures, with the middle of a smooth cutoff at 330 eV in the searches and then at 540 eV. HSE06, DD-PBE0 and HISS are single points at those structures, at 510 eV. DD-PBE0 has 1/ε∞ = 0.248 of exact exchange, by the film's calculated ε∞, and HISS is a double range-separated hybrid. An even number of electrons was relaxed without spin, and then tested for a lower magnetic state in r²SCAN, but not in the hybrids. \"HSE06, relaxed\" is no single point, but has each structure converged again in HSE06. At each charge DFT relaxed starting structures about the site. Where a first round of those gave a form of the wanted sort, with an even number of electrons, a learned potential proposed more. The lowest form of that sort was taken, which needn't be the lowest in the cell. Where hops were searched, it then settled, step by step, into any lower minimum that it reaches with its charge kept, either over less than 0.2 eV or, if that minimum is no hop away, by a way no higher than its lowest hop. The film wasn't annealed about it. Only the ion Cl⁻ was searched, between the film's atoms or in the place of an O that it pushes out. The first starts lay within about 3.5 Å of the chosen O, and were followed wherever they relaxed to. A formation energy has the Fermi level at the same method's conduction edge, counts Cl from ½Cl₂ at rest, and has Kumagai and Oba's correction for a charge's images. The edges are from a 2×2×2 mesh through Γ. Electrons that spread over more than a quarter of the atoms are the band's, and give no value. Atoms' charges and spins, lengths and harmonic wavenumbers are r²SCAN's, the last with all but the defect's own atoms held. A free energy adds the ideal gases, those atoms' modes and an O₂'s spin states, less the chosen O's three modes for each O of the film that those atoms include or replace, and no other change in the film's vibrations or edges. To see whether the glass itself had relaxed, each of r²SCAN's forms was undone and relaxed, which can miss a gain. A form one hop away wasn't, and may include one. It's the end of a hop that was recorded, and others may end lower. In, Ga and Zn count as bonded to O, F or N within 2.65, 2.35 and 2.5 Å, and to Cl within 0.35 more. Two anions are bonded within 2.1 Å, or 2.3 with Cl. A metal's count of O leaves out an added O₂. Its bond to O is broken or made if it passes that length by 0.15 Å on both sides. Coordinates are in Å from the middle of the defect's anions, or from the O that has most of a lone hole, as are a form's distances to the chosen site and to other forms. The film's change leaves out any atom that is added or taken out, with its bonds.", "film's_making": "The film is modelled by 7 cubic, periodic and stoichiometric cells of 162 atoms, with no surface and no hydrogen of their own. A learned potential cooled each from a melt, at 10 K/ps from 1,900 to 700 K, at no pressure. 5 more of this film's cells were dropped for beginning to crystallise. r²SCAN relaxed the cells to zero pressure, though a cube keeps a shear stress of about 1 GPa, and aged them: it put a vacancy (neutral, and +2) or a proton at each O, or a hydride beside each metal atom, relaxed, undid that and relaxed again, and kept any form that was over 0.04 eV lower with no O–O or metal–metal bond. A wider search can still find lower ones. A sputtered or ALD film isn't made so, and its structure may differ.", "known_errors": "At 30 sites of ten such defects in three compositions, r²SCAN's search was repeated with up to twice the starts and other random shakes. Of their 55 forms, 51 kept their energy within 0.05 eV. The other four differed by 0.3 to 0.5 eV (20 to 35% of r²SCAN's mean gap), two each way, so a search can miss a lower form. In cells four times as large, relaxed again in r²SCAN at the lower cutoff and with no new search, 55 formation energies moved by 0.13 eV, and 39 levels by 0.12 (root mean squares; both about 9% of that gap). Those of charged added O, of two holes and of two trapped electrons moved by up to 0.5. At the same structures, 16 r²SCAN levels differed in VASP by 0.04 eV, and 47 formation energies by 0.08 (root mean squares; 3 and 6% of that gap).", "lab_check": "No energy or level of this defect in an amorphous film was compared with a measurement, so those and their trends with composition are unchecked. In crystals, the enthalpies of making ZnCl₂, GaCl₃ and InCl₃ from their metals' oxides and Cl₂, with O₂ given off, were compared with measured ones, at 298 K and with r²SCAN's harmonic modes. HSE06's were 0.06 eV off for each Cl (a root mean square; 25% of these small enthalpies), within our bar of 0.2 eV, r²SCAN's 28%, DD-PBE0's 24% and HISS's 9%. HSE06's changes between metals were off by 12% of the measured changes, within our bar of 50%. None has dispersion, which would lower these open crystals, so errors may cancel there. HSE06's gap of amorphous InGaZnO₄ is 21% under measured ones, and DD-PBE0's and HISS's are 8 to 9% over.", "cell": {"atoms": "In36 Zn36 O90", "side_Å": 12.76, "film's_density_g/cm³": 6.32}, "site": "cell 4, site 126, an O that was chosen at random, apart from its cell's others", "cell's_gap_eV": {"r²SCAN": 0.91, "HSE06": 1.94, "DD-PBE0": 2.61, "HISS": 2.85, "HSE06, relaxed": 2.01}, "calculated_static_permittivity_in_the_correction": 14.6, "charges": [{"charge": "−1", "starting_structures": "45", "it_is": "a chloride ion", "its_anions": [{"atom": "Cl", "its_metals_(and_how_many_O_each_has)": "In at 2.43 Å (5 O), Zn at 2.61 Å (4 O), In at 2.70 Å (5 O)", "Bader_charge_e": -0.68}], "from_the_chosen_site_Å": 5.02, "film's_change": {"furthest_move": "O by 2.09 Å", "move_over_0.5_Å": "7 O, 3 Zn and 1 In", "bonds_broken": "6 In–O and 4 Zn–O", "bonds_made": "4 In–O and 5 Zn–O"}, "atoms_within_3.5_Å_xyz": "Cl 0.00 0.00 0.00; In 2.38 0.46 0.26; Zn -2.12 -1.31 0.76; In -1.73 2.06 -0.22; O -1.69 1.04 -2.11; O -1.77 -2.26 -0.98; O -2.94 0.49 0.58; O 2.40 -1.34 1.43; Zn 0.84 -2.53 1.66; Zn -2.26 -0.81 -2.09; O 1.97 1.29 2.18; O -1.11 -2.15 2.20; O -1.34 2.55 1.79; O 1.08 -0.04 -3.21", "its_own_atoms'_wavenumbers_cm⁻¹": [311, 163, 110], "formation_energy_eV": {"r²SCAN": -0.51, "HSE06": -0.31, "DD-PBE0": -0.63, "HISS": -0.9, "HSE06, relaxed": -0.35}, "of_which_the_images'_correction_in_r²SCAN_eV": 0.06, "to_add_for_a_free_energy_eV": {"against": "1 bar of Cl₂"}}], "notes": ["At charge −1, this is the form into which it settled while its hops were searched, 0.40 eV under the first search's lowest in r²SCAN."], "note_on_the_runs": "A run of rough relaxations has up to four, with the time of all and the steps of the longest.", "run_times": ["rough r²SCAN relaxations of a search, in our DFT code, 16 runs (162 to 163 atoms): 138 to 1,001 s each on 4 vCPUs (AMD EPYC, Intel Xeon).", "relaxations with a learned potential, and not DFT (163 atoms): 8 s on one shared H100.", "r²SCAN relaxation and single point, in our DFT code, 3 runs (162 to 163 atoms): 258 to 318 s each on 8 vCPUs (AMD EPYC, AMD EPYC 9755, Intel Xeon).", "single points in HSE06, DD-PBE0, HISS, with the search for lower states, in our DFT code, 2 runs (163 atoms): 37 to 41 s each on one H100.", "HSE06 relaxation and single point, in our DFT code, 2 runs (163 atoms): 21 to 24 s each on one H100.", "r²SCAN force constants by finite differences, in our DFT code, 3 runs (162 to 163 atoms): 260 to 422 s each on 8 vCPUs (AMD EPYC, AMD EPYC 9755).", "the molecule Cl₂ in each method, with its modes, in our DFT code (2 atoms): 231 s on 8 vCPUs (Intel Xeon).", "rough r²SCAN relaxations of a search, in our DFT code (162 atoms): 11 s on one H200.", "r²SCAN relaxation and single point, in our DFT code (162 atoms): 17 s on one H200.", "single points in HSE06, DD-PBE0, HISS, with the search for lower states, in our DFT code (162 atoms): 47 s on one H200.", "HSE06 relaxation and single point, in our DFT code (162 atoms): 29 s on one H200.", "single points in r²SCAN, HSE06, DD-PBE0, HISS, with the search for lower states, in our DFT code (162 atoms): 127 s on one H200.", "single points in HSE06, with the search for lower states, in our DFT code (162 atoms): 40 s on one H200."]}